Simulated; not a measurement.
{"formula": "C14H24Br3CoN4", "space_group": "P-1", "property": "band gap", "method": {"name": "HSE06, without phonons or spin–orbit coupling, but for the values that name the coupling", "program": "dft", "known_error": ""}, "notes": ["If this gap lies between the filled and the empty d levels of Co, HSE06 may overstate it, since in pyrite it sets such levels over 1 eV farther apart than GW does (Zhang and Jiang, 2021, Front. Chem. 9, 747972).", "HSE06's band edges were sought on its k-mesh, at points where the ground state's bands lie at or near their edges, and where its own levels pointed to a narrower gap. So a place that symmetry doesn't fix is usually taken from those bands, and is only rough.", "Coordinates of k are in the reciprocal axes of the conventional cell."], "structure": {"cell": {"a": 7.298, "b": 7.419, "c": 8.063, "alpha": 83.3, "beta": 83.36, "gamma": 87.25}, "sites": [["N", "2i", 0.0677, 0.8186, 0.8517], ["N", "2i", 0.1852, 0.9412, 0.1487], ["H", "2i", 0.0263, 0.7326, 0.4908], ["H", "2i", 0.0582, 0.5551, 0.6527], ["H", "2i", 0.1673, 0.3708, 0.3979], ["H", "2i", 0.1711, 0.5626, 0.9352], ["H", "2i", 0.2269, 0.0351, 0.524], ["H", "2i", 0.2365, 0.6652, 0.1995], ["H", "2i", 0.2813, 0.6568, 0.7411], ["H", "2i", 0.3922, 0.9017, 0.4079], ["H", "2i", 0.3974, 0.1447, 0.3875], ["H", "2i", 0.4261, 0.8845, 0.8882], ["H", "2i", 0.43, 0.7964, 0.2032], ["H", "2i", 0.4878, 0.6572, 0.9527], ["Co", "1a", 0, 0, 0], ["C", "2i", 0.029, 0.3273, 0.3836], ["C", "2i", 0.0413, 0.19, 0.2624], ["C", "2i", 0.1855, 0.0451, 0.2666], ["C", "2i", 0.2234, 0.6894, 0.8659], ["C", "2i", 0.3086, 0.0272, 0.4021], ["C", "2i", 0.3106, 0.7841, 0.1366], ["C", "2i", 0.3731, 0.7576, 0.9551], ["Br", "1h", 0.5, 0.5, 0.5], ["Br", "2i", 0.1929, 0.2119, 0.8228]], "relaxed_in": "r²SCAN+rVV10", "starting_structure": "a measured one from the Crystallography Open Database"}, "values": {"band_gap_eV": 2.45, "gap_type": "indirect", "valence_top_at": "zone-boundary point k = (0, 0.5, 0.5)", "conduction_bottom_at": "zone-boundary point k = (0, 0.5, 0)", "least_direct_gap_eV": 2.56, "least_direct_gap_at": "near k = (−0.03, 0.37, 0.25)", "band_gap_with_spin_orbit_eV": 2.38}, "ground_state": {"method": "r²SCAN+rVV10", "program": "dft", "energy_above_hull_meV_per_atom": 146, "band_gap_eV": 1.71, "magnetic_order": "none"}, "notes_on_the_results": {"notes": ["The gap with spin–orbit coupling is HSE06's, less the 0.07 eV that the coupling takes from the gap in r²SCAN on this structure."]}, "run_times": {"this_property": ["HSE06 single point with band energies (46 atoms, 24 k-points, bands at 6 k-points): 27 s on 32 vCPUs (AMD EPYC).", "r²SCAN single point, 2 runs (46 atoms): 5 s (24 k-points) and 10 s (96 k-points) on 16 vCPUs (AMD EPYC).", "r²SCAN single point with band energies, 3 runs (46 atoms, 24 k-points): from 8 s (bands at 15 k-points) to 15 s (bands at 68 k-points) on 16 vCPUs (AMD EPYC), summing to 37 s.", "r²SCAN+SOC single point with band energies (46 atoms, 24 k-points, with a search for the band edges over many further k-points): 27 s on 16 vCPUs (AMD EPYC).", "Together these used 35 vCPU-minutes.", "Of these, the runs added for a study of the band edges with spin–orbit coupling (methods run: r²SCAN, r²SCAN+SOC) used 21 vCPU-minutes.", "A calculation may also rest on runs that weren't added for it."]}}